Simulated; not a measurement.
{"formula": "Ba4SbP2", "space_group": "I-42d", "property": "Mössbauer parameters", "of": {"nucleus": "121Sb"}, "method": {"name": "r²SCAN+rVV10", "program": "dft", "known_error": "In our tests its isomer shifts missed 16 measured ones by 0.5 mm/s on average, and its quadrupole couplings missed 83 measured ones of various elements, three of them Sb's, by 10% in the median."}, "notes": ["The parameters are for atoms at rest. Velocities are for the γ ray of 37.13 keV. The coupling is eQVzz, for the ground level's tabulated quadrupole moment Q of −543 mb (Stone, IAEA, INDC(NDS)-0833, 2021).", "The hyperfine field rests on the calculated magnetic order, leaves out its orbital and dipolar parts, and isn't given as a value. At Sb in Pd₂MnSb it was 15% too large (Phys. Rev. C 13, OSTI 7362589).", "The isomer shift is against InSb, from the density at the nucleus by a straight line that is fitted to the measured shifts of 16 sites. In our tests that line put InSb itself at +0.47 mm/s, and not at zero. How well it ranks similar crystals hasn't been tested.", "Spin–orbit coupling is left out, which can move the gradients at and beside Sb. In our tests it moved some heavy elements' by next to nothing, and Bi's in Bi₂Se₃ by over half.", "The gradients are those of the magnetic state, whose order, uneven filling of the orbitals or slight distortion can give a site a gradient or an asymmetry that the structure's symmetry forbids."], "caution": "The crystal's structure or ground state is in some doubt; see the notes after the results.", "structure": {"cell": {"a": 10, "c": 9.927}, "sites": [["Ba", "16e", 0.0737, 0.1728, 0.3136], ["Sb", "4a", 0, 0, 0], ["P", "8d", 0.3747, 0.25, 0.125]], "relaxed_in": "r²SCAN+rVV10", "starting_structure": "a calculated one from the Alexandria database"}, "values": {"sites": {"Sb": {"isomer_shift_mm_per_s": 0.69, "quadrupole_coupling_mm_per_s": -0.54, "Vzz_1e21_V_per_m2": 1.22, "asymmetry": 0, "Vzz_axis": "along c", "contact_hyperfine_field_T": null}}}, "ground_state": {"method": "r²SCAN+rVV10", "program": "dft", "energy_above_hull_meV_per_atom": 85, "magnetic_order": "ferromagnetic", "kind_of_order_is_decided_in_this_method": false}, "notes_on_the_results": {"notes": ["At Sb the calculation gives a contact hyperfine field of +0.4 T, counted as positive along the crystal's net spin moment.", "By Löwdin's projections, Sb's valence shell holds 1.51 s and 3.81 p electrons, of which the p orbital along the axis of Vzz holds 1.28 electrons, and the two across it 1.27 each on average. These counts move charge from anions to cations, so they compare only between sites with like neighbours, and to about 0.03 electron. In our tests an imbalance of under 0.2 electron followed the gradient poorly. In a few test crystals an s electron was worth about −19 mm/s of shift, and a p electron +1.", "The remaining notes are on the crystal's structure and ground state.", "The magnetic order is undecided, since the lowest states are too close to rank with confidence. DFT often gives a metal weak moments that the real one lacks, so this one's may not be real.", "The moments vanish in a run with spin–orbit coupling, so the magnetic order that is given may exist only without it."]}, "run_times": {"this_property": ["r²SCAN+rVV10 single point with electric field gradients, 2 runs (14 atoms, spin-polarised): 73 s (192 k-points) and 2.1 min (8×8×8 k-mesh) on 16 vCPUs (AMD EPYC).", "r²SCAN+rVV10 single point (14 atoms, 192 k-points, spin-polarised): 2.1 min on 16 vCPUs (AMD EPYC).", "Together these used 86 vCPU-minutes."]}}